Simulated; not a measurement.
{"formula": "Bi2WO6", "space_group": "C2/m", "property": "refractive index and optical absorption", "method": {"name": "r²SCAN by independent particles, moved to HSE06's gap, without excitons, local fields, phonons or spin–orbit coupling", "program": "dft", "known_error": "In our tests on 54 crystals with direct gaps over 1.2 eV, it missed the refractive index measured below the gap by 3% on average, while Abbe numbers were about a quarter too high, and absorption near the edge was often only half the measured."}, "notes": ["If p, d or f levels of Bi and W form a band edge, spin–orbit coupling mixes them, which can brighten a weak or forbidden transition, though not one that parity forbids, and can shrink the spread between polarisations.", "The onsets share the error of HSE06's gap. In our tests on 25 oxides of early transition metals to which it gave 2 to 4 eV, HSE06 missed the measured gap, mostly an edge of absorption, by 0.4 eV on average, and was usually too wide.", "Coordinates of k are in the reciprocal axes of the conventional cell.", "The remaining notes are on the crystal's structure and ground state.", "A real form can lie above another if it is made at high pressure or temperature. DFT can also misrank two forms, as r²SCAN puts rutile above anatase, and hcp Co above bcc.", "With spin–orbit coupling a gap in r²SCAN is usually too narrow, so it needn't be nearer the real one than the gap without."], "caution": "Some of these results are doubtful; see the notes after them.", "values": {"refractive_index_at_long_wavelengths": 2.41, "electronic_permittivity": 5.83, "refractive_index_at_589_nm": 2.52, "refractive_index_at_589_nm_by_polarisation": {"at 30° from c": 2.47, "at 42° from a": 2.52, "along b": 2.57}, "birefringence_at_long_wavelengths": 0.082, "birefringence_at_589_nm": 0.108, "abbe_number": 18, "onset_of_direct_absorption_at_1_per_μm_eV": 3.62, "onset_above_band_gap_eV": 0.42, "onset_of_direct_absorption_at_10_per_μm_eV": 4.11, "direct_absorption_at_589_nm_per_μm": 0, "efficiency_of_an_ideal_solar_cell_0.5_μm_thick_by_direct_absorption_percent": 1.1}, "structure": {"cell": {"a": 16.207, "b": 3.809, "c": 8.246, "beta": 102.11}, "sites": [["Bi", "4i", 0.167, 0, 0.0697], ["Bi", "4i", 0.1799, 0, 0.6035], ["W", "4i", 0.4967, 0, 0.2961], ["O", "4i", 0.0062, 0, 0.6852], ["O", "4i", 0.2318, 0, 0.3647], ["O", "4i", 0.2526, 0, 0.8819], ["O", "4i", 0.3917, 0, 0.1614], ["O", "4i", 0.422, 0, 0.4898], ["O", "4i", 0.4288, 0, 0.8328]], "relaxed_in": "r²SCAN", "starting_structure": "a calculated one from the Materials Project"}, "ground_state": {"method": "r²SCAN", "program": "dft", "energy_above_hull_meV_per_atom": 22, "magnetic_order": "none"}, "notes_on_the_results": {"notes": ["Every transition is moved up by 0.76 eV, which makes the least direct gap 3.39 eV, as in HSE06. The band gap in HSE06 is 3.20 eV, and without phonons nothing is absorbed between the two.", "The transition across r²SCAN's least direct gap, at the zone-boundary point k = (0, 0, 0.5), is weak: its Kane energy 2|p|²/m is 0.18 eV, as a mean over polarisations. The first transition at that point whose mean Kane energy is 1 eV or more lies 1.44 eV higher.", "Some polarisation reaches 1 per μm at 3.41 eV, and at 3.93 eV all of them do, a spread of 0.52 eV.", "Up to 10 eV, the mean ε₂, smoothed, has peaks of 10 at 5.6 eV and 7.9 at 6.8 eV.", "Sunlight (AM1.5G) offers 1.1 mA/cm² above the band gap of 3.20 eV, of which a film 500 nm thick on a mirror, with no reflection at its front, absorbs 0.4. With only the radiative loss of a perfect absorber with that gap, a film's efficiency would be 1.1%.", "Spin–orbit coupling, which is left out, narrows the least direct gap by 0.09 eV, and may move the onsets by as much.", "The remaining notes are on the crystal's structure and ground state.", "The crystal lies 22 meV per atom above another structure of this formula, a measured one (COD 2108252) in space group Pca2_1.", "Without spin–orbit coupling, a wide gap in r²SCAN of an oxide of Bi is typically within about 10% of the measured edge of absorption."]}, "run_times": {"this_property": ["HSE06 single point with band energies (18 atoms, 36 k-points, bands at 2 k-points): 62 s on 16 vCPUs (Intel Xeon).", "r²SCAN single point with independent-particle optics, 2 runs (18 atoms, 80 k-points): 29 s (1 k-point for the optics, 39 empty bands) and 8.1 min (64 empty bands) on 4 vCPUs (AMD EPYC).", "Together these used 51 vCPU-minutes."]}}